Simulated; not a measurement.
{"formula": "ScCoH3", "space_group": "Cmcm", "property": "orbital make-up of the electronic states", "method": {"name": "r²SCAN, with Löwdin's projections of the states", "program": "our DFT code", "known_error": "In our tests on 61 crystals, our DFT code and VASP agreed within 0.05 eV on a centre and 1 point on a share nine times in ten, but another choice of orbitals often changes a share by 10 to 60% of itself, and typically moves a centre by 0.1 eV, or by 0.3 for an early metal's d and 0.7 for a metal's p."}, "notes": ["Our DFT code projects the states on free atoms' orbitals, made orthogonal by Löwdin's method, and our own script averages over energy, so counts and shares are approximate.", "A shell's centre is the mean energy of the middle 80% of its filled states, over all its element's atoms, and its marks are the means around their 10% and 90% points. Its count includes its share of the bonds, so a formally empty shell has one too.", "Energies are from the valence-band top, and states are counted down to −12 eV, or −17 for Sc 3d. A shell may have gaps between its marks, so its centre is a mean and needn't be a level. Weight in a distant band can pull a mark far out, and the centre too.", "The shares of the highest filled and the lowest empty state are means over any states that are degenerate with them. Those within 0.3 eV can differ, since a flatter band nearby can outweigh that state.", "The rest of the states lies in shells that aren't named, such as most elements' outer s, or in no orbital, as between the atoms. Most metals' empty p shells aren't projected on, so their neighbours' counts and shares take in part of that weight.", "The d shell of Sc is wide enough to take in part of the neighbours' states, so its weight in the filled states can be too high.", "The remaining notes are on the crystal's structure and ground state.", "r²SCAN can choose the wrong magnetic order, or give one to a crystal that really has none."], "caution": "The crystal's structure or ground state is in some doubt; see the notes after the results.", "values": {"filled_shells": {"Sc 3d": {"electrons_per_atom": 1.9, "centre_eV": -3.16, "lower_mark_eV": -6.5, "upper_mark_eV": -0.6}, "Co 3d": {"electrons_per_atom": 7.9, "centre_eV": -1.87, "lower_mark_eV": -4.3, "upper_mark_eV": -0.9}, "H 1s": {"electrons_per_atom": 1.3, "centre_eV": -5.87, "lower_mark_eV": -8.2, "upper_mark_eV": -2.6}}, "shares_within_0.3_eV_of_the_valence_band_top_percent": {"Co 3d": 48, "Sc 3d": 31, "H 1s": 8, "the rest": 12}, "shares_within_0.3_eV_of_the_conduction_band_bottom_percent": {"Sc 3d": 50, "Co 3d": 37, "H 1s": 4, "the rest": 8}, "shares_of_the_highest_filled_state_percent": {"Sc 3d": 42, "Co 3d": 38, "H 1s": 6, "the rest": 14}, "shares_of_the_lowest_empty_state_percent": {"Sc 3d": 52, "Co 3d": 36, "H 1s": 4, "the rest": 8}}, "structure": {"cell": {"a": 3.481, "b": 10.449, "c": 4.286}, "sites": [["Sc", "4c", 0, 0.1288, 0.25], ["Co", "4c", 0, 0.4198, 0.25], ["H", "4c", 0, 0.9237, 0.25], ["H", "8f", 0, 0.3141, 0.5041]], "relaxed_in": "r²SCAN", "starting_structure": "a calculated one, made by putting other elements into a structure from the Materials Project or the Crystallography Open Database and relaxing it with the learned potential PET-OMat"}, "ground_state": {"method": "r²SCAN", "program": "our DFT code", "energy_above_hull_meV_per_atom": 0, "magnetic_order": "antiferromagnetic"}, "notes_on_the_results": {"notes": ["The remaining notes are on the crystal's structure and ground state.", "Calculated moments can open a gap as narrow as this crystal's in one that is really a metal, as r²SCAN's do in TaSe₂, though a real gap may also be wider."]}, "run_times": {"this_property": ["Our DFT code, r²SCAN single point with density of states (20 atoms, 210 k-points, 1,287-point k-mesh for the density of states, spin-polarised): 54 s on 16 vCPUs (Intel Xeon)."]}}